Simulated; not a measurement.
{"material": "amorphous La₀.₆Be₀.₄O₁.₃ on GaN", "family": "amorphous insulators on GaN and silicon carbide", "design": {"channel": "GaN", "host": "La", "guest": "Be", "share": 0.4, "nitrogen": 0}, "what": "one periodic stack of amorphous La₀.₆Be₀.₄O₁.₃ and GaN(0001), with two interfaces", "formula": "Be20Ga120La30H18N120O74", "method": "Quenched from the melt with the learned potential PET-MAD, and partly relaxed in r²SCAN with the channel's inner planes held. The barriers use this stack's line-up, HSE06 edges for the channel, and dielectric-dependent PBE0 edges for the vibrating glass. The channel is two mirrored halves, whose backs are capped with hydrogen and face each other across a gap.", "check_against_measurements": {"summary": "Barriers for holes were compared with 18 photoemission values from three groups, mostly of simple oxides on GaN. A change of insulator within one group's values was 0.63 eV off, against 1.03 eV for predicting no change, but among the metal oxides alone it was hardly better than predicting no change. Barriers for electrons failed the same check (1.6 eV off, no better than no change), and oxynitrides, the interface's own dipole and the other properties are unchecked.", "properties": {"barrier for holes": {"bar": "missed, with an error in a change of 0.63 eV, where 0.5 was allowed and predicting no change gives 1.03", "least_change_taken_as_resolved": "0.65 eV"}}, "failed": {"barrier for electrons": "an error in a change of 1.63 eV, against a bar of 0.50 and 1.60 for predicting no change"}}, "known_limit": "Against 12 measured cases on GaN and SiC, ten of this method's conduction edges were within about 0.8 eV, as often high as low. MgO's was about 3 eV too low, and that of an oxide of Al and Ti 1.5 eV too high. So a change in the barrier for electrons between insulators was no better than predicting none.", "caveats": ["By our own rule, a cell is partly crystallised if its cations' strongest Bragg peak is over half a perfect crystal's. Glassy ones have 0.15 to 0.4 of it, and some lie between.", "The hybrid's gaps of these glasses can miss those of real films by about 2 eV either way. Silica's is 9.9 eV against a measured 8.9 (Afanas'ev and Stesmans, 2000), and MgO's barriers on GaN are 2.3 eV for holes and 0.1 for electrons, against a measured 1.2 and 2.8 (Supardan and colleagues, 2019)."], "against_photoemission": "This very pair wasn't compared. In the check's La₂O₃ on GaN, the barrier for holes is 0.97 eV below one group's measured value. This design may miss by another amount.", "quench_ps": 13.8, "partly_crystallised": false, "strongest_bragg_peak_of_the_cations": 0.263, "barriers_ev": {"electrons": 1.74, "holes": 0.851}, "r2scan_gap_at_one_k_point_ev": 2.114, "largest_force_left_ev_angstrom": 0.073, "structure_from_learned_potential": {"lattice_angstrom": [[9.567, 5.524, 0.0], [-9.567, 5.524, 0.0], [0.0, 0.0, 47.045]], "sites_fractional": [["Ga", 0.0073, 0.5004, 0.5945], ["Ga", 0.1684, 0.8305, 0.597], ["Ga", 0.9967, 0.9949, 0.5942], ["Ga", 0.1639, 0.3269, 0.5964], ["Ga", 0.3302, 0.6618, 0.5953], ["Ga", 0.3273, 0.163, 0.5947], ["Ga", 0.4932, 0.4922, 0.596], ["Ga", 0.6659, 0.833, 0.5984], ["Ga", 0.4998, 0.0013, 0.5957], ["Ga", 0.6652, 0.3328, 0.5947], ["Ga", 0.8417, 0.6639, 0.5985], ["Ga", 0.8297, 0.169, 0.5972], ["N", 0.1691, 0.6678, 0.5812], ["N", 0.3309, 0.9984, 0.5828], ["N", 0.1628, 0.1631, 0.5814], ["N", 0.3292, 0.4952, 0.5825], ["N", 0.4995, 0.8309, 0.5836], ["N", 0.4958, 0.329, 0.5819], ["N", 0.6677, 0.6631, 0.5858], ["N", 0.8294, 0.9989, 0.5835], ["N", 0.6651, 0.1663, 0.5818], ["N", 0.837, 0.4984, 0.5828], ["N", 0.0011, 0.8295, 0.5828], ["N", 0.0007, 0.3301, 0.5827], ["Ga", 0.1671, 0.6673, 0.5405], ["Ga", 0.3327, 0.9994, 0.5411], ["Ga", 0.1664, 0.1667, 0.5405], ["Ga", 0.3324, 0.4992, 0.541], ["Ga", 0.5003, 0.833, 0.5416], ["Ga", 0.4994, 0.3327, 0.5407], ["Ga", 0.6675, 0.6666, 0.5424], ["Ga", 0.8323, 0.0, 0.5416], ["Ga", 0.6668, 0.1666, 0.5408], ["Ga", 0.8341, 0.5004, 0.5412], ["Ga", 0.0003, 0.8322, 0.5413], ["Ga", 0.0001, 0.3325, 0.5412], ["N", 0.0, 0.5, 0.5276], ["N", 0.1667, 0.8333, 0.5276], ["N", 0.0, 0.0, 0.5276], ["N", 0.1667, 0.3333, 0.5276], ["N", 0.3333, 0.6667, 0.5276], ["N", 0.3333, 0.1667, 0.5276], ["N", 0.5, 0.5, 0.5276], ["N", 0.6667, 0.8333, 0.5276], ["N", 0.5, 0.0, 0.5276], ["N", 0.6667, 0.3333, 0.5276], ["N", 0.8333, 0.6667, 0.5276], ["N", 0.8333, 0.1667, 0.5276], ["Ga", 0.0, 0.5, 0.486], ["Ga", 0.1667, 0.8333, 0.486], ["Ga", 0.0, 0.0, 0.486], ["Ga", 0.1667, 0.3333, 0.486], ["Ga", 0.3333, 0.6667, 0.486], ["Ga", 0.3333, 0.1667, 0.486], ["Ga", 0.5, 0.5, 0.486], ["Ga", 0.6667, 0.8333, 0.486], ["Ga", 0.5, 0.0, 0.486], ["Ga", 0.6667, 0.3333, 0.486], ["Ga", 0.8333, 0.6667, 0.486], ["Ga", 0.8333, 0.1667, 0.486], ["N", 0.1667, 0.6667, 0.4724], ["N", 0.3333, 1.0, 0.4724], ["N", 0.1667, 0.1667, 0.4724], ["N", 0.3333, 0.5, 0.4724], ["N", 0.5, 0.8333, 0.4724], ["N", 0.5, 0.3333, 0.4724], ["N", 0.6667, 0.6667, 0.4724], ["N", 0.8333, 1.0, 0.4724], ["N", 0.6667, 0.1667, 0.4724], ["N", 0.8333, 0.5, 0.4724], ["N", 0.0, 0.8333, 0.4724], ["N", 1.0, 0.3333, 0.4724], ["Ga", 0.1667, 0.6667, 0.4308], ["Ga", 0.3333, 1.0, 0.4308], ["Ga", 0.1667, 0.1667, 0.4308], ["Ga", 0.3333, 0.5, 0.4308], ["Ga", 0.5, 0.8333, 0.4308], ["Ga", 0.5, 0.3333, 0.4308], ["Ga", 0.6667, 0.6667, 0.4308], ["Ga", 0.8333, 1.0, 0.4308], ["Ga", 0.6667, 0.1667, 0.4308], ["Ga", 0.8333, 0.5, 0.4308], ["Ga", 0.0, 0.8333, 0.4308], ["Ga", 1.0, 0.3333, 0.4308], ["N", 0.0, 0.5, 0.4172], ["N", 0.1667, 0.8333, 0.4172], ["N", 0.0, 0.0, 0.4172], ["N", 0.1667, 0.3333, 0.4172], ["N", 0.3333, 0.6667, 0.4172], ["N", 0.3333, 0.1667, 0.4172], ["N", 0.5, 0.5, 0.4172], ["N", 0.6667, 0.8333, 0.4172], ["N", 0.5, 0.0, 0.4172], ["N", 0.6667, 0.3333, 0.4172], ["N", 0.8333, 0.6667, 0.4172], ["N", 0.8333, 0.1667, 0.4172], ["Ga", 0.0, 0.5, 0.3756], ["Ga", 0.1667, 0.8333, 0.3756], ["Ga", 0.0, 0.0, 0.3756], ["Ga", 0.1667, 0.3333, 0.3756], ["Ga", 0.3333, 0.6667, 0.3756], ["Ga", 0.3333, 0.1667, 0.3756], ["Ga", 0.5, 0.5, 0.3756], ["Ga", 0.6667, 0.8333, 0.3756], ["Ga", 0.5, 0.0, 0.3756], ["Ga", 0.6667, 0.3333, 0.3756], ["Ga", 0.8333, 0.6667, 0.3756], ["Ga", 0.8333, 0.1667, 0.3756], ["N", 0.1667, 0.6667, 0.362], ["N", 0.3333, 1.0, 0.362], ["N", 0.1667, 0.1667, 0.362], ["N", 0.3333, 0.5, 0.362], ["N", 0.5, 0.8333, 0.362], ["N", 0.5, 0.3333, 0.362], ["N", 0.6667, 0.6667, 0.362], ["N", 0.8333, 1.0, 0.362], ["N", 0.6667, 0.1667, 0.362], ["N", 0.8333, 0.5, 0.362], ["N", 0.0, 0.8333, 0.362], ["N", 1.0, 0.3333, 0.362], ["H", 0.3333, 1.0, 0.3403], ["H", 0.1667, 0.1667, 0.3403], ["H", 0.3333, 0.5, 0.3403], ["H", 0.5, 0.8333, 0.3403], ["H", 0.6667, 0.6667, 0.3403], ["H", 0.6667, 0.1667, 0.3403], ["H", 0.8333, 0.5, 0.3403], ["H", 0.0, 0.8333, 0.3403], ["H", 1.0, 0.3333, 0.3403], ["Ga", 0.0067, 0.5025, 0.0001], ["Ga", 0.1679, 0.8247, 0.9995], ["Ga", 0.0022, 0.9958, 0.9984], ["Ga", 0.1695, 0.3356, 0.0092], ["Ga", 0.3339, 0.6657, 0.9991], ["Ga", 0.3387, 0.1768, 0.9976], ["Ga", 0.5035, 0.5035, 0.0015], ["Ga", 0.6637, 0.8306, 0.0005], ["Ga", 0.4986, 0.9988, 0.0078], ["Ga", 0.671, 0.3371, 0.9978], ["Ga", 0.8354, 0.6663, 0.9991], ["Ga", 0.8344, 0.1611, 0.0001], ["N", 0.1714, 0.6654, 0.0153], ["N", 0.3322, 0.0038, 0.0122], ["N", 0.1678, 0.1657, 0.0133], ["N", 0.3354, 0.5023, 0.0154], ["N", 0.4981, 0.8321, 0.0149], ["N", 0.5045, 0.3352, 0.0133], ["N", 0.6708, 0.6684, 0.0145], ["N", 0.8352, 0.9957, 0.0134], ["N", 0.6686, 0.1671, 0.013], ["N", 0.837, 0.4994, 0.0131], ["N", 0.005, 0.8327, 0.013], ["N", 0.9985, 0.3304, 0.0142], ["Ga", 0.1674, 0.6666, 0.0556], ["Ga", 0.3308, 0.0002, 0.0553], ["Ga", 0.1665, 0.1638, 0.0558], ["Ga", 0.3358, 0.5027, 0.0567], ["Ga", 0.4997, 0.8313, 0.0563], ["Ga", 0.5009, 0.3334, 0.0547], ["Ga", 0.6682, 0.6671, 0.0554], ["Ga", 0.8338, 0.9989, 0.0548], ["Ga", 0.6687, 0.1691, 0.0556], ["Ga", 0.8337, 0.5005, 0.0546], ["Ga", 0.0001, 0.8326, 0.0546], ["Ga", 0.998, 0.3336, 0.0562], ["N", 0.0, 0.5, 0.0688], ["N", 0.1667, 0.8333, 0.0688], ["N", 0.0, 0.0, 0.0688], ["N", 0.1667, 0.3333, 0.0688], ["N", 0.3333, 0.6667, 0.0688], ["N", 0.3333, 0.1667, 0.0688], ["N", 0.5, 0.5, 0.0688], ["N", 0.6667, 0.8333, 0.0688], ["N", 0.5, 0.0, 0.0688], ["N", 0.6667, 0.3333, 0.0688], ["N", 0.8333, 0.6667, 0.0688], ["N", 0.8333, 0.1667, 0.0688], ["Ga", 0.0, 0.5, 0.1104], ["Ga", 0.1667, 0.8333, 0.1104], ["Ga", 0.0, 0.0, 0.1104], ["Ga", 0.1667, 0.3333, 0.1104], ["Ga", 0.3333, 0.6667, 0.1104], ["Ga", 0.3333, 0.1667, 0.1104], ["Ga", 0.5, 0.5, 0.1104], ["Ga", 0.6667, 0.8333, 0.1104], ["Ga", 0.5, 0.0, 0.1104], ["Ga", 0.6667, 0.3333, 0.1104], ["Ga", 0.8333, 0.6667, 0.1104], ["Ga", 0.8333, 0.1667, 0.1104], ["N", 0.1667, 0.6667, 0.124], ["N", 0.3333, 1.0, 0.124], ["N", 0.1667, 0.1667, 0.124], ["N", 0.3333, 0.5, 0.124], ["N", 0.5, 0.8333, 0.124], ["N", 0.5, 0.3333, 0.124], ["N", 0.6667, 0.6667, 0.124], ["N", 0.8333, 1.0, 0.124], ["N", 0.6667, 0.1667, 0.124], ["N", 0.8333, 0.5, 0.124], ["N", 0.0, 0.8333, 0.124], ["N", 1.0, 0.3333, 0.124], ["Ga", 0.1667, 0.6667, 0.1656], ["Ga", 0.3333, 1.0, 0.1656], ["Ga", 0.1667, 0.1667, 0.1656], ["Ga", 0.3333, 0.5, 0.1656], ["Ga", 0.5, 0.8333, 0.1656], ["Ga", 0.5, 0.3333, 0.1656], ["Ga", 0.6667, 0.6667, 0.1656], ["Ga", 0.8333, 1.0, 0.1656], ["Ga", 0.6667, 0.1667, 0.1656], ["Ga", 0.8333, 0.5, 0.1656], ["Ga", 0.0, 0.8333, 0.1656], ["Ga", 1.0, 0.3333, 0.1656], ["N", 0.0, 0.5, 0.1792], ["N", 0.1667, 0.8333, 0.1792], ["N", 0.0, 0.0, 0.1792], ["N", 0.1667, 0.3333, 0.1792], ["N", 0.3333, 0.6667, 0.1792], ["N", 0.3333, 0.1667, 0.1792], ["N", 0.5, 0.5, 0.1792], ["N", 0.6667, 0.8333, 0.1792], ["N", 0.5, 0.0, 0.1792], ["N", 0.6667, 0.3333, 0.1792], ["N", 0.8333, 0.6667, 0.1792], ["N", 0.8333, 0.1667, 0.1792], ["Ga", 0.0, 0.5, 0.2208], ["Ga", 0.1667, 0.8333, 0.2208], ["Ga", 0.0, 0.0, 0.2208], ["Ga", 0.1667, 0.3333, 0.2208], ["Ga", 0.3333, 0.6667, 0.2208], ["Ga", 0.3333, 0.1667, 0.2208], ["Ga", 0.5, 0.5, 0.2208], ["Ga", 0.6667, 0.8333, 0.2208], ["Ga", 0.5, 0.0, 0.2208], ["Ga", 0.6667, 0.3333, 0.2208], ["Ga", 0.8333, 0.6667, 0.2208], ["Ga", 0.8333, 0.1667, 0.2208], ["N", 0.1667, 0.6667, 0.2344], ["N", 0.3333, 1.0, 0.2344], ["N", 0.1667, 0.1667, 0.2344], ["N", 0.3333, 0.5, 0.2344], ["N", 0.5, 0.8333, 0.2344], ["N", 0.5, 0.3333, 0.2344], ["N", 0.6667, 0.6667, 0.2344], ["N", 0.8333, 1.0, 0.2344], ["N", 0.6667, 0.1667, 0.2344], ["N", 0.8333, 0.5, 0.2344], ["N", 0.0, 0.8333, 0.2344], ["N", 1.0, 0.3333, 0.2344], ["H", 0.3333, 1.0, 0.2561], ["H", 0.1667, 0.1667, 0.2561], ["H", 0.3333, 0.5, 0.2561], ["H", 0.5, 0.8333, 0.2561], ["H", 0.6667, 0.6667, 0.2561], ["H", 0.6667, 0.1667, 0.2561], ["H", 0.8333, 0.5, 0.2561], ["H", 0.0, 0.8333, 0.2561], ["H", 1.0, 0.3333, 0.2561], ["La", 0.6788, 0.1537, 0.9288], ["La", 0.0399, 0.2065, 0.9356], ["O", 0.3314, 0.3199, 0.6828], ["O", 0.0967, 0.096, 0.679], ["Be", 0.1183, 0.4723, 0.9133], ["La", 0.4912, 0.182, 0.6623], ["O", 0.1718, 0.2213, 0.8341], ["O", 0.1588, 0.627, 0.9156], ["O", 0.955, 0.3534, 0.9126], ["O", 0.1746, 0.2964, 0.6365], ["O", 0.6798, 0.823, 0.8723], ["La", 0.5653, 0.8712, 0.8299], ["O", 0.0094, 0.0004, 0.6331], ["Be", 0.9686, 0.2467, 0.7152], ["Be", 0.7872, 0.0021, 0.8762], ["O", 0.014, 0.9956, 0.7724], ["O", 0.4974, 0.0112, 0.6344], ["O", 0.7671, 0.6611, 0.8986], ["La", 0.1493, 0.5304, 0.8021], ["O", 0.592, 0.4086, 0.6913], ["La", 0.0804, 0.0258, 0.8652], ["O", 0.9293, 0.3174, 0.8139], ["O", 0.4557, 0.1165, 0.8184], ["O", 0.3394, 0.6606, 0.9604], ["O", 0.8566, 0.0911, 0.7227], ["Be", 0.3358, 0.3258, 0.6459], ["O", 0.0428, 0.6362, 0.8229], ["La", 0.7962, 0.8264, 0.9329], ["Be", 0.2002, 0.8574, 0.7489], ["Be", 0.4864, 0.6626, 0.9494], ["Be", 0.6121, 0.6694, 0.8895], ["O", 0.1771, 0.8073, 0.636], ["La", 0.8652, 0.0525, 0.6649], ["O", 0.54, 0.6509, 0.9186], ["O", 0.1135, 0.36, 0.7275], ["O", 0.0477, 0.519, 0.9627], ["O", 0.8632, 0.0083, 0.8434], ["Be", 0.1698, 0.6642, 0.6452], ["La", 0.6264, 0.0072, 0.7401], ["Be", 0.3955, 0.0525, 0.7556], ["O", 0.0153, 0.001, 0.9592], ["O", 0.6927, 0.039, 0.7895], ["O", 0.7832, 0.6642, 0.7634], ["La", 0.0505, 0.5545, 0.7279], ["La", 0.5047, 0.1496, 0.8713], ["Be", 0.9132, 0.7219, 0.8823], ["O", 0.1913, 0.3246, 0.7787], ["O", 0.0827, 0.8746, 0.731], ["O", 0.4651, 0.6367, 0.6883], ["O", 0.8582, 0.4072, 0.7573], ["La", 0.6969, 0.4517, 0.7366], ["O", 0.9193, 0.5729, 0.8773], ["O", 0.3081, 0.6504, 0.6348], ["O", 0.3783, 0.8957, 0.8483], ["La", 0.0577, 0.8495, 0.6729], ["La", 0.8551, 0.4236, 0.6604], ["O", 0.9501, 0.3123, 0.6879], ["O", 0.2549, 0.0095, 0.7695], ["La", 0.4989, 0.3953, 0.928], ["O", 0.1939, 0.802, 0.9617], ["O", 0.3358, 0.1975, 0.959], ["O", 0.0448, 0.5169, 0.6335], ["O", 0.6567, 0.3265, 0.9031], ["La", 0.9537, 0.1345, 0.8001], ["La", 0.5509, 0.6112, 0.7817], ["O", 0.0587, 0.8398, 0.8972], ["Be", 0.197, 0.6581, 0.9497], ["La", 0.2921, 0.4069, 0.8675], ["La", 0.0087, 0.7852, 0.7969], ["Be", 0.7882, 0.8356, 0.8456], ["O", 0.4844, 0.496, 0.7307], ["O", 0.154, 0.5012, 0.8547], ["O", 0.5275, 0.5241, 0.8709], ["O", 0.8986, 0.7842, 0.8512], ["O", 0.2051, 0.1744, 0.7336], ["O", 0.8819, 0.5642, 0.7034], ["La", 0.2347, 0.9851, 0.9325], ["La", 0.857, 0.8612, 0.7343], ["O", 0.1386, 0.7132, 0.7661], ["La", 0.8866, 0.5316, 0.9295], ["O", 0.6249, 0.8133, 0.9627], ["O", 0.3033, 0.1701, 0.6351], ["O", 0.6593, 0.3497, 0.6333], ["O", 0.1846, 0.9548, 0.8289], ["Be", 0.1412, 0.1312, 0.6457], ["O", 0.2996, 0.0537, 0.6946], ["O", 0.8419, 0.1551, 0.9616], ["O", 0.5485, 0.4148, 0.8009], ["O", 0.3042, 0.1899, 0.8904], ["O", 0.3587, 0.9188, 0.7368], ["O", 0.4868, 0.5221, 0.9641], ["O", 0.7101, 0.0952, 0.877], ["O", 0.8342, 0.8254, 0.6865], ["Be", 0.5105, 0.6415, 0.719], ["O", 0.4598, 0.4645, 0.635], ["O", 0.837, 0.6704, 0.9603], ["O", 0.6999, 0.3283, 0.8429], ["O", 0.446, 0.0306, 0.9155], ["O", 0.5423, 0.1751, 0.7549], ["O", 0.6947, 0.7484, 0.8187], ["Be", 0.4594, 0.4103, 0.702], ["La", 0.3179, 0.214, 0.7983], ["La", 0.1639, 0.7151, 0.8687], ["Be", 0.2282, 0.1586, 0.6996], ["Be", 0.1799, 0.2926, 0.7463], ["La", 0.2073, 0.4553, 0.6742], ["O", 0.5937, 0.7738, 0.7383], ["Be", 0.3323, 0.9753, 0.8276], ["La", 0.6939, 0.2608, 0.7964], ["O", 0.5257, 0.0247, 0.6949], ["O", 0.9118, 0.0438, 0.9006], ["La", 0.8962, 0.3436, 0.8634], ["O", 0.8281, 0.1914, 0.6357], ["O", 0.6625, 0.8348, 0.6386], ["O", 0.863, 0.6609, 0.6381], ["Be", 0.3833, 0.9936, 0.708], ["Be", 0.1421, 0.0263, 0.7495], ["O", 0.6759, 0.3364, 0.9591], ["La", 0.7082, 0.5391, 0.8465], ["La", 0.4659, 0.8293, 0.6625], ["O", 0.3997, 0.6673, 0.8073], ["O", 0.2112, 0.4028, 0.9123], ["La", 0.6636, 0.6276, 0.6601], ["O", 0.1761, 0.6554, 0.681]]}, "structure_after_r2scan": {"lattice_angstrom": [[9.567, 5.524, 0.0], [-9.567, 5.524, 0.0], [0.0, 0.0, 47.045]], "sites_fractional": [["Ga", 0.0063, 0.5013, 0.5945], ["Ga", 0.1676, 0.8317, 0.597], ["Ga", 0.9966, 0.9963, 0.5943], ["Ga", 0.1637, 0.3284, 0.5964], ["Ga", 0.3294, 0.6629, 0.5953], ["Ga", 0.3271, 0.1643, 0.5948], ["Ga", 0.4933, 0.4936, 0.5959], ["Ga", 0.6655, 0.8346, 0.5984], ["Ga", 0.4992, 0.0028, 0.5956], ["Ga", 0.6652, 0.3337, 0.5947], ["Ga", 0.8407, 0.6652, 0.5984], ["Ga", 0.8298, 0.1699, 0.597], ["N", 0.1683, 0.6688, 0.5811], ["N", 0.3302, 0.9996, 0.5826], ["N", 0.1629, 0.1646, 0.5813], ["N", 0.329, 0.4965, 0.5824], ["N", 0.4988, 0.8322, 0.5834], ["N", 0.4958, 0.33, 0.5818], ["N", 0.6673, 0.6644, 0.5854], ["N", 0.8294, 0.9999, 0.5833], ["N", 0.665, 0.1674, 0.5817], ["N", 0.8365, 0.4996, 0.5826], ["N", 0.0006, 0.8307, 0.5827], ["N", 0.0009, 0.3315, 0.5826], ["Ga", 0.1671, 0.6675, 0.5406], ["Ga", 0.3326, 0.9997, 0.5413], ["Ga", 0.1663, 0.1669, 0.5406], ["Ga", 0.3323, 0.4993, 0.5412], ["Ga", 0.5002, 0.8333, 0.5417], ["Ga", 0.4994, 0.3328, 0.5408], ["Ga", 0.6674, 0.6668, 0.5425], ["Ga", 0.8322, 0.0001, 0.5417], ["Ga", 0.6667, 0.1668, 0.541], ["Ga", 0.834, 0.5006, 0.5413], ["Ga", 0.0003, 0.8324, 0.5414], ["Ga", 0.0003, 0.3328, 0.5413], ["N", 0.0, 0.5, 0.5276], ["N", 0.1667, 0.8333, 0.5276], ["N", 0.0, 0.0, 0.5276], ["N", 0.1667, 0.3333, 0.5276], ["N", 0.3333, 0.6667, 0.5276], ["N", 0.3333, 0.1667, 0.5276], ["N", 0.5, 0.5, 0.5276], ["N", 0.6667, 0.8333, 0.5276], ["N", 0.5, 0.0, 0.5276], ["N", 0.6667, 0.3333, 0.5276], ["N", 0.8333, 0.6667, 0.5276], ["N", 0.8333, 0.1667, 0.5276], ["Ga", 0.0, 0.5, 0.486], ["Ga", 0.1667, 0.8333, 0.486], ["Ga", 0.0, 0.0, 0.486], ["Ga", 0.1667, 0.3333, 0.486], ["Ga", 0.3333, 0.6667, 0.486], ["Ga", 0.3333, 0.1667, 0.486], ["Ga", 0.5, 0.5, 0.486], ["Ga", 0.6667, 0.8333, 0.486], ["Ga", 0.5, 0.0, 0.486], ["Ga", 0.6667, 0.3333, 0.486], ["Ga", 0.8333, 0.6667, 0.486], ["Ga", 0.8333, 0.1667, 0.486], ["N", 0.1667, 0.6667, 0.4724], ["N", 0.3333, 1.0, 0.4724], ["N", 0.1667, 0.1667, 0.4724], ["N", 0.3333, 0.5, 0.4724], ["N", 0.5, 0.8333, 0.4724], ["N", 0.5, 0.3333, 0.4724], ["N", 0.6667, 0.6667, 0.4724], ["N", 0.8333, 1.0, 0.4724], ["N", 0.6667, 0.1667, 0.4724], ["N", 0.8333, 0.5, 0.4724], ["N", 0.0, 0.8333, 0.4724], ["N", 1.0, 0.3333, 0.4724], ["Ga", 0.1667, 0.6667, 0.4308], ["Ga", 0.3333, 1.0, 0.4308], ["Ga", 0.1667, 0.1667, 0.4308], ["Ga", 0.3333, 0.5, 0.4308], ["Ga", 0.5, 0.8333, 0.4308], ["Ga", 0.5, 0.3333, 0.4308], ["Ga", 0.6667, 0.6667, 0.4308], ["Ga", 0.8333, 1.0, 0.4308], ["Ga", 0.6667, 0.1667, 0.4308], ["Ga", 0.8333, 0.5, 0.4308], ["Ga", 0.0, 0.8333, 0.4308], ["Ga", 1.0, 0.3333, 0.4308], ["N", 0.0, 0.5, 0.4172], ["N", 0.1667, 0.8333, 0.4172], ["N", 0.0, 0.0, 0.4172], ["N", 0.1667, 0.3333, 0.4172], ["N", 0.3333, 0.6667, 0.4172], ["N", 0.3333, 0.1667, 0.4172], ["N", 0.5, 0.5, 0.4172], ["N", 0.6667, 0.8333, 0.4172], ["N", 0.5, 0.0, 0.4172], ["N", 0.6667, 0.3333, 0.4172], ["N", 0.8333, 0.6667, 0.4172], ["N", 0.8333, 0.1667, 0.4172], ["Ga", 0.0, 0.5, 0.3756], ["Ga", 0.1667, 0.8333, 0.3756], ["Ga", 0.0, 0.0, 0.3756], ["Ga", 0.1667, 0.3333, 0.3756], ["Ga", 0.3333, 0.6667, 0.3756], ["Ga", 0.3333, 0.1667, 0.3756], ["Ga", 0.5, 0.5, 0.3756], ["Ga", 0.6667, 0.8333, 0.3756], ["Ga", 0.5, 0.0, 0.3756], ["Ga", 0.6667, 0.3333, 0.3756], ["Ga", 0.8333, 0.6667, 0.3756], ["Ga", 0.8333, 0.1667, 0.3756], ["N", 0.1667, 0.6667, 0.362], ["N", 0.3333, 1.0, 0.362], ["N", 0.1667, 0.1667, 0.362], ["N", 0.3333, 0.5, 0.362], ["N", 0.5, 0.8333, 0.362], ["N", 0.5, 0.3333, 0.362], ["N", 0.6667, 0.6667, 0.362], ["N", 0.8333, 1.0, 0.362], ["N", 0.6667, 0.1667, 0.362], ["N", 0.8333, 0.5, 0.362], ["N", 0.0, 0.8333, 0.362], ["N", 1.0, 0.3333, 0.362], ["H", 0.3333, 1.0, 0.3403], ["H", 0.1667, 0.1667, 0.3403], ["H", 0.3333, 0.5, 0.3403], ["H", 0.5, 0.8333, 0.3403], ["H", 0.6667, 0.6667, 0.3403], ["H", 0.6667, 0.1667, 0.3403], ["H", 0.8333, 0.5, 0.3403], ["H", 0.0, 0.8333, 0.3403], ["H", 1.0, 0.3333, 0.3403], ["Ga", 0.006, 0.504, 0.9998], ["Ga", 0.1671, 0.8264, 0.9992], ["Ga", 0.0016, 0.9971, 0.9981], ["Ga", 0.1696, 0.337, 0.0088], ["Ga", 0.3328, 0.6671, 0.9988], ["Ga", 0.3386, 0.1785, 0.9975], ["Ga", 0.5026, 0.5047, 0.0009], ["Ga", 0.6631, 0.8315, 0.0001], ["Ga", 0.4983, 0.9995, 0.0072], ["Ga", 0.6705, 0.339, 0.9975], ["Ga", 0.8343, 0.6679, 0.9987], ["Ga", 0.8331, 0.1619, 0.9999], ["N", 0.171, 0.6671, 0.0152], ["N", 0.3321, 0.005, 0.0123], ["N", 0.1676, 0.167, 0.0134], ["N", 0.3351, 0.5039, 0.0153], ["N", 0.4977, 0.8329, 0.0148], ["N", 0.5042, 0.3371, 0.0133], ["N", 0.6698, 0.6691, 0.0144], ["N", 0.8346, 0.9966, 0.0134], ["N", 0.6678, 0.1684, 0.013], ["N", 0.8368, 0.5013, 0.0131], ["N", 0.0043, 0.8339, 0.013], ["N", 0.9983, 0.3317, 0.014], ["Ga", 0.1674, 0.6669, 0.0554], ["Ga", 0.3307, 0.0004, 0.055], ["Ga", 0.1664, 0.1641, 0.0555], ["Ga", 0.3358, 0.5029, 0.0564], ["Ga", 0.4997, 0.8315, 0.056], ["Ga", 0.501, 0.3339, 0.0545], ["Ga", 0.6681, 0.6672, 0.0551], ["Ga", 0.8337, 0.9988, 0.0546], ["Ga", 0.6684, 0.1692, 0.0553], ["Ga", 0.8336, 0.5009, 0.0543], ["Ga", 0.9999, 0.8326, 0.0543], ["Ga", 0.9979, 0.3338, 0.0559], ["N", 0.0, 0.5, 0.0688], ["N", 0.1667, 0.8333, 0.0688], ["N", 0.0, 0.0, 0.0688], ["N", 0.1667, 0.3333, 0.0688], ["N", 0.3333, 0.6667, 0.0688], ["N", 0.3333, 0.1667, 0.0688], ["N", 0.5, 0.5, 0.0688], ["N", 0.6667, 0.8333, 0.0688], ["N", 0.5, 0.0, 0.0688], ["N", 0.6667, 0.3333, 0.0688], ["N", 0.8333, 0.6667, 0.0688], ["N", 0.8333, 0.1667, 0.0688], ["Ga", 0.0, 0.5, 0.1104], ["Ga", 0.1667, 0.8333, 0.1104], ["Ga", 0.0, 0.0, 0.1104], ["Ga", 0.1667, 0.3333, 0.1104], ["Ga", 0.3333, 0.6667, 0.1104], ["Ga", 0.3333, 0.1667, 0.1104], ["Ga", 0.5, 0.5, 0.1104], ["Ga", 0.6667, 0.8333, 0.1104], ["Ga", 0.5, 0.0, 0.1104], ["Ga", 0.6667, 0.3333, 0.1104], ["Ga", 0.8333, 0.6667, 0.1104], ["Ga", 0.8333, 0.1667, 0.1104], ["N", 0.1667, 0.6667, 0.124], ["N", 0.3333, 1.0, 0.124], ["N", 0.1667, 0.1667, 0.124], ["N", 0.3333, 0.5, 0.124], ["N", 0.5, 0.8333, 0.124], ["N", 0.5, 0.3333, 0.124], ["N", 0.6667, 0.6667, 0.124], ["N", 0.8333, 1.0, 0.124], ["N", 0.6667, 0.1667, 0.124], ["N", 0.8333, 0.5, 0.124], ["N", 0.0, 0.8333, 0.124], ["N", 1.0, 0.3333, 0.124], ["Ga", 0.1667, 0.6667, 0.1656], ["Ga", 0.3333, 1.0, 0.1656], ["Ga", 0.1667, 0.1667, 0.1656], ["Ga", 0.3333, 0.5, 0.1656], ["Ga", 0.5, 0.8333, 0.1656], ["Ga", 0.5, 0.3333, 0.1656], ["Ga", 0.6667, 0.6667, 0.1656], ["Ga", 0.8333, 1.0, 0.1656], ["Ga", 0.6667, 0.1667, 0.1656], ["Ga", 0.8333, 0.5, 0.1656], ["Ga", 0.0, 0.8333, 0.1656], ["Ga", 1.0, 0.3333, 0.1656], ["N", 0.0, 0.5, 0.1792], ["N", 0.1667, 0.8333, 0.1792], ["N", 0.0, 0.0, 0.1792], ["N", 0.1667, 0.3333, 0.1792], ["N", 0.3333, 0.6667, 0.1792], ["N", 0.3333, 0.1667, 0.1792], ["N", 0.5, 0.5, 0.1792], ["N", 0.6667, 0.8333, 0.1792], ["N", 0.5, 0.0, 0.1792], ["N", 0.6667, 0.3333, 0.1792], ["N", 0.8333, 0.6667, 0.1792], ["N", 0.8333, 0.1667, 0.1792], ["Ga", 0.0, 0.5, 0.2208], ["Ga", 0.1667, 0.8333, 0.2208], ["Ga", 0.0, 0.0, 0.2208], ["Ga", 0.1667, 0.3333, 0.2208], ["Ga", 0.3333, 0.6667, 0.2208], ["Ga", 0.3333, 0.1667, 0.2208], ["Ga", 0.5, 0.5, 0.2208], ["Ga", 0.6667, 0.8333, 0.2208], ["Ga", 0.5, 0.0, 0.2208], ["Ga", 0.6667, 0.3333, 0.2208], ["Ga", 0.8333, 0.6667, 0.2208], ["Ga", 0.8333, 0.1667, 0.2208], ["N", 0.1667, 0.6667, 0.2344], ["N", 0.3333, 1.0, 0.2344], ["N", 0.1667, 0.1667, 0.2344], ["N", 0.3333, 0.5, 0.2344], ["N", 0.5, 0.8333, 0.2344], ["N", 0.5, 0.3333, 0.2344], ["N", 0.6667, 0.6667, 0.2344], ["N", 0.8333, 1.0, 0.2344], ["N", 0.6667, 0.1667, 0.2344], ["N", 0.8333, 0.5, 0.2344], ["N", 0.0, 0.8333, 0.2344], ["N", 1.0, 0.3333, 0.2344], ["H", 0.3333, 1.0, 0.2561], ["H", 0.1667, 0.1667, 0.2561], ["H", 0.3333, 0.5, 0.2561], ["H", 0.5, 0.8333, 0.2561], ["H", 0.6667, 0.6667, 0.2561], ["H", 0.6667, 0.1667, 0.2561], ["H", 0.8333, 0.5, 0.2561], ["H", 0.0, 0.8333, 0.2561], ["H", 1.0, 0.3333, 0.2561], ["La", 0.6789, 0.1605, 0.9279], ["La", 0.0363, 0.21, 0.9358], ["O", 0.3332, 0.3235, 0.6824], ["O", 0.0976, 0.1007, 0.6789], ["Be", 0.1124, 0.4764, 0.914], ["La", 0.4904, 0.1859, 0.6624], ["O", 0.17, 0.2302, 0.8345], ["O", 0.1544, 0.6319, 0.9157], ["O", 0.9495, 0.3581, 0.9127], ["O", 0.1748, 0.2993, 0.6363], ["O", 0.6771, 0.8287, 0.8722], ["La", 0.5649, 0.8823, 0.8295], ["O", 0.0092, 0.0034, 0.633], ["Be", 0.9696, 0.2549, 0.7152], ["Be", 0.7833, 0.0084, 0.876], ["O", 0.0168, 0.0074, 0.7723], ["O", 0.4948, 0.0144, 0.6341], ["O", 0.7613, 0.6654, 0.8981], ["La", 0.1499, 0.5408, 0.802], ["O", 0.5934, 0.4105, 0.6911], ["La", 0.0767, 0.0322, 0.865], ["O", 0.9281, 0.3267, 0.8135], ["O", 0.4567, 0.1188, 0.8172], ["O", 0.3369, 0.6634, 0.9602], ["O", 0.8559, 0.0989, 0.7224], ["Be", 0.3365, 0.329, 0.6459], ["O", 0.0424, 0.6467, 0.823], ["La", 0.7937, 0.8309, 0.9322], ["Be", 0.2018, 0.8664, 0.7494], ["Be", 0.4834, 0.6641, 0.9491], ["Be", 0.6089, 0.6739, 0.889], ["O", 0.1744, 0.8099, 0.6359], ["La", 0.8665, 0.0577, 0.6654], ["O", 0.5347, 0.6538, 0.918], ["O", 0.1166, 0.3684, 0.7269], ["O", 0.0464, 0.5225, 0.9625], ["O", 0.8603, 0.0155, 0.8436], ["Be", 0.1679, 0.6672, 0.645], ["La", 0.625, 0.0124, 0.7403], ["Be", 0.3969, 0.0619, 0.7554], ["O", 0.0158, 0.0038, 0.9591], ["O", 0.6943, 0.0485, 0.7892], ["O", 0.7847, 0.6739, 0.7634], ["La", 0.0527, 0.5656, 0.7278], ["La", 0.5017, 0.1559, 0.8705], ["Be", 0.9091, 0.7283, 0.882], ["O", 0.1957, 0.3362, 0.7784], ["O", 0.0835, 0.8826, 0.7313], ["O", 0.4627, 0.6409, 0.6878], ["O", 0.8601, 0.4144, 0.7559], ["La", 0.698, 0.4607, 0.7367], ["O", 0.9166, 0.581, 0.8769], ["O", 0.3059, 0.6534, 0.6345], ["O", 0.3763, 0.9031, 0.8484], ["La", 0.0549, 0.8508, 0.6735], ["La", 0.855, 0.4291, 0.6609], ["O", 0.9519, 0.3168, 0.6873], ["O", 0.2558, 0.0176, 0.7694], ["La", 0.4985, 0.3987, 0.9272], ["O", 0.1928, 0.8065, 0.9614], ["O", 0.3368, 0.2009, 0.959], ["O", 0.0425, 0.52, 0.6333], ["O", 0.6583, 0.3357, 0.9024], ["La", 0.9547, 0.1444, 0.8005], ["La", 0.5483, 0.6193, 0.7813], ["O", 0.0512, 0.8453, 0.898], ["Be", 0.1947, 0.6621, 0.9496], ["La", 0.288, 0.4141, 0.8681], ["La", 0.0076, 0.7939, 0.7966], ["Be", 0.7854, 0.8428, 0.8454], ["O", 0.4869, 0.5026, 0.7299], ["O", 0.153, 0.5106, 0.8548], ["O", 0.5233, 0.5288, 0.8701], ["O", 0.897, 0.7921, 0.851], ["O", 0.2075, 0.1824, 0.7334], ["O", 0.8843, 0.5758, 0.7027], ["La", 0.2334, 0.9908, 0.932], ["La", 0.8571, 0.8703, 0.7345], ["O", 0.1403, 0.7219, 0.7662], ["La", 0.8856, 0.5387, 0.9286], ["O", 0.6227, 0.8138, 0.9626], ["O", 0.3029, 0.173, 0.6349], ["O", 0.6602, 0.351, 0.6332], ["O", 0.1857, 0.9661, 0.8292], ["Be", 0.1409, 0.1338, 0.6457], ["O", 0.2997, 0.0577, 0.6944], ["O", 0.8362, 0.1549, 0.9615], ["O", 0.5469, 0.4218, 0.8], ["O", 0.3012, 0.1934, 0.8911], ["O", 0.3595, 0.9266, 0.737], ["O", 0.4823, 0.5231, 0.9637], ["O", 0.7048, 0.1007, 0.8762], ["O", 0.8332, 0.8304, 0.6865], ["Be", 0.5093, 0.6468, 0.7186], ["O", 0.4605, 0.467, 0.6347], ["O", 0.833, 0.6738, 0.9602], ["O", 0.6959, 0.3361, 0.8424], ["O", 0.4456, 0.0392, 0.9151], ["O", 0.543, 0.1856, 0.7539], ["O", 0.6926, 0.7565, 0.8183], ["Be", 0.4605, 0.412, 0.7019], ["La", 0.317, 0.2211, 0.7985], ["La", 0.1617, 0.7232, 0.8684], ["Be", 0.2293, 0.1631, 0.6996], ["Be", 0.1834, 0.302, 0.746], ["La", 0.2075, 0.4584, 0.6741], ["O", 0.5919, 0.78, 0.7376], ["Be", 0.3313, 0.9814, 0.8273], ["La", 0.6934, 0.2684, 0.7959], ["O", 0.5246, 0.0271, 0.6945], ["O", 0.9049, 0.0504, 0.9009], ["La", 0.8919, 0.3516, 0.8631], ["O", 0.8294, 0.1925, 0.6353], ["O", 0.6611, 0.8376, 0.6383], ["O", 0.86, 0.6636, 0.6377], ["Be", 0.384, 0.9989, 0.708], ["Be", 0.1431, 0.0349, 0.7495], ["O", 0.6753, 0.3411, 0.9589], ["La", 0.7055, 0.5476, 0.8456], ["La", 0.464, 0.8327, 0.6622], ["O", 0.3999, 0.6788, 0.8067], ["O", 0.2047, 0.4063, 0.913], ["La", 0.6629, 0.6318, 0.6604], ["O", 0.1736, 0.6589, 0.6805]]}, "definitions": "The barrier for holes is the channel's valence edge less the insulator's, and that for electrons is the insulator's conduction edge less the channel's. By our own rule, the glass's valence edge passes over one filled level for every 20 anions, which in oxides usually puts it 0.2 to 0.7 eV under the highest, and with nitrogen can put it further. Its conduction edge passes over up to as many empty levels that are spread over fewer than ten atoms.", "run_times": ["r²SCAN and HSE06 on the channel's crystal (4 atoms): 11 s on 16 vCPUs (Intel Xeon).", "melt, quench and vibrations of the glass with PET-MAD, 6 runs (108 atoms): 2,262 to 2,686 s each on 4 vCPUs (AMD EPYC).", "r²SCAN relaxation of the glass in the DFT code, 6 runs (108 atoms): 210 to 685 s each on 16 vCPUs (AMD EPYC, Intel Xeon).", "levels of the glass in the DFT code, once with HSE06 and twice with dielectric-dependent PBE0, 6 runs (108 atoms): 259 to 440 s each on 16 vCPUs (AMD EPYC, Intel Xeon).", "melt and quench of the insulator on the channel with PET-MAD, 10 runs (292 atoms): 584 to 3,236 s each on 16 vCPUs (AMD EPYC, Intel Xeon).", "r²SCAN relaxation of the stack in the DFT code, 10 runs (382 atoms): 507 to 2,260 s each on 16 vCPUs (Intel Xeon)."]}